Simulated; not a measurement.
{"formula": "Rb2SrP2O7", "space_group": "C2/c", "property": "band gap", "method": {"name": "HSE06, without phonons or spin–orbit coupling, but for the values that name the coupling", "program": "dft"}, "values": {"band_gap_eV": 6.59, "gap_type": "direct", "valence_top_at": "Γ", "conduction_bottom_at": "Γ", "least_direct_gap_eV": 6.59, "band_gap_with_spin_orbit_eV": 6.59}, "structure": {"cell": {"a": 10.293, "b": 5.884, "c": 13.477, "beta": 107.02}, "sites": [["Rb", "8f", 0.149, 0.2182, 0.6664], ["Sr", "4c", 0.25, 0.25, 0], ["P", "8f", 0.0268, 0.2743, 0.3648], ["O", "4e", 0, 0.1575, 0.25], ["O", "8f", 0.1007, 0.5023, 0.8643], ["O", "8f", 0.115, 0.3058, 0.1234], ["O", "8f", 0.1103, 0.0943, 0.4357]], "relaxed_in": "r²SCAN", "starting_structure": "a measured one from the Crystallography Open Database"}, "ground_state": {"method": "r²SCAN", "program": "dft", "energy_above_hull_meV_per_atom": 0, "band_gap_eV": 5.53, "magnetic_order": "none"}, "notes_on_the_results": {"notes": ["Spin–orbit coupling doesn't change the gap in r²SCAN on this structure, and so is taken not to change HSE06's."], "on_the_method": {"known_error": "In our tests on 19 crystals other than halides to which it gave over 6 eV, HSE06 missed the measured gap, mostly an edge of absorption, by 0.65 eV on average, and was usually too narrow."}}, "run_times": {"this_property": ["HSE06 single point with band energies (24 atoms, 15 k-points, bands at 5 k-points): 24 s on 16 vCPUs (AMD EPYC).", "r²SCAN+SOC single point with band energies (24 atoms, 30 k-points, with a search for the band edges over many further k-points): 39 s on 16 vCPUs (AMD EPYC).", "Together these used 17 vCPU-minutes.", "Of these, the runs added for a study of the band edges with spin–orbit coupling (methods run: r²SCAN+SOC) used 10 vCPU-minutes.", "A calculation may also rest on runs that weren't added for it."]}}